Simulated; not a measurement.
{"formula": "BaAgSbSe3", "space_group": "P2_1/m", "property": "band gap", "method": {"name": "HSE06, without phonons or spin–orbit coupling, but for the values that name the coupling", "program": "dft", "known_error": "In our tests on 80 compounds of Cu or Ag, HSE06 missed the measured gap by 0.35 eV on average, and was usually too narrow."}, "notes": ["The change that spin–orbit coupling makes to the gap is from HSE06 made self-consistent with it.", "Coordinates of k are in the reciprocal axes of the conventional cell."], "caution": "The crystal's structure or ground state is in some doubt; see the notes after the results.", "structure": {"cell": {"a": 8.476, "b": 4.279, "c": 9.525, "beta": 106.27}, "sites": [["Ag", "2e", 0.0849, 0.25, 0.0901], ["Ba", "2e", 0.2125, 0.25, 0.7607], ["Sb", "2e", 0.6812, 0.25, 0.6463], ["Se", "2e", 0.0992, 0.25, 0.3807], ["Se", "2e", 0.5499, 0.25, 0.3465], ["Se", "2e", 0.7446, 0.25, 0.9718]], "relaxed_in": "r²SCAN+rVV10", "starting_structure": "a calculated one from the Alexandria database"}, "values": {"band_gap_eV": 1.3, "gap_type": "indirect", "valence_top_at": "Γ", "conduction_bottom_at": "zone-boundary point k = (0.5, 0, −0.5)", "least_direct_gap_eV": 1.4, "least_direct_gap_at": "zone-boundary point k = (0.5, 0, −0.5)", "band_gap_with_spin_orbit_eV": 1.2, "least_direct_gap_with_spin_orbit_eV": 1.31}, "ground_state": {"method": "r²SCAN+rVV10", "program": "dft", "energy_above_hull_meV_per_atom": 39, "band_gap_eV": 0.88, "band_gap_with_spin_orbit_eV": 0.8, "magnetic_order": "none"}, "notes_on_the_results": {"notes": ["The remaining notes are on the crystal's structure and ground state.", "Another structure of this formula, one built by analogy with a form of BaAgSbS₃, in space group C2/c, lies 33 meV per atom below the crystal."]}, "run_times": {"this_property": ["HSE06 single point with band energies, 2 runs (12 atoms): 22 s (12 k-points, bands at 1 k-point) and 35 s (48 k-points, bands at 6 k-points) on 16 vCPUs.", "HSE06 single point (12 atoms, 48 k-points): 29 s on 16 vCPUs (AMD EPYC).", "HSE06+SOC single point with band energies (12 atoms, 12 k-points, bands at 1 k-point): 61 s on 32 vCPUs (Intel Xeon).", "Together these used 55 vCPU-minutes."]}}